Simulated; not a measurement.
{"formula": "AlVO4", "space_group": "C2/m", "property": "Seebeck coefficient against doping and temperature", "of": {"carriers": "electrons"}, "method": {"name": "Boltzmann equation at a constant relaxation time, on r²SCAN's bands with spin–orbit coupling", "program": "The DFT code and BoltzTraP2 26.3.1", "known_error": "In our only tests with gaps over 1 eV in r²SCAN, on three oxides and TiCoSb, whose gaps reach 2.2 eV, it fell short of all 14 measured coefficients, typically by a third."}, "notes": ["BoltzTraP2 interpolated the bands from 349 k-points that symmetry leaves distinct, and misses further points near the edges by about 2 meV.", "Each mass is that of one parabolic band with as many electrons and the same conductivity or Seebeck coefficient.", "While one sign of carrier conducts, the coefficient depends on how the relaxation time changes with energy, and not on its length. The second set of values has scattering in proportion to the density of states, which in doped crystals missed measurements by more, nearly always falling short, and sometimes had the wrong sign.", "Doping only moves the Fermi level in the static crystal's bands, which is crude at 10²¹ per cm³. Phonon drag and polarons are left out, and whether the crystal can be so doped or so heated isn't calculated.", "The remaining notes are on the crystal's structure and ground state.", "In our tests on thirteen oxides of pentavalent V, the gap in r²SCAN was from 13% narrower than the measured one to 30% wider, and more often wider."], "caution": "Some of these results are doubtful; see the notes after them.", "values": {"net_doping_per_cm3": [1e+18, 1e+19, 1e+20, 1e+21], "seebeck_coefficient_microvolt_per_K": {"300 K": [-817, -619, -421, -227], "600 K": [-875, -677, -478, -280], "900 K": [-893, -695, -496, -296]}, "seebeck_coefficient_with_scattering_by_density_of_states_microvolt_per_K": {"300 K": [-808, -610, -414, -239], "600 K": [-888, -689, -491, -293], "900 K": [-896, -698, -499, -298]}, "seebeck_coefficient_by_axis_microvolt_per_K": {"best conducting": {"300 K": [-821, -623, -425, -231], "600 K": [-878, -680, -481, -283], "900 K": [-894, -696, -498, -298]}, "second": {"300 K": [-772, -574, -377, -188], "600 K": [-841, -643, -444, -248], "900 K": [-877, -679, -480, -283]}, "third": {"300 K": [-800, -602, -403, -197], "600 K": [-845, -647, -448, -247], "900 K": [-868, -671, -472, -272]}}, "conductivity_over_relaxation_time_1e18_per_ohm_m_s": {"300 K": [0.0069, 0.069, 0.69, 6.6], "600 K": [0.0062, 0.062, 0.62, 6.1], "900 K": [0.0058, 0.058, 0.58, 5.7]}, "conductivity_over_relaxation_time_by_axis_1e18_per_ohm_m_s": {"best conducting": {"300 K": [0.019, 0.19, 1.8, 18], "600 K": [0.017, 0.17, 1.7, 17], "900 K": [0.016, 0.16, 1.6, 16]}, "second": {"300 K": [0.0015, 0.015, 0.15, 1.3], "600 K": [0.00097, 0.0097, 0.096, 0.93], "900 K": [0.0008, 0.008, 0.08, 0.78]}, "third": {"300 K": [0.0007, 0.007, 0.07, 0.63], "600 K": [0.00051, 0.0051, 0.051, 0.47], "900 K": [0.00042, 0.0042, 0.042, 0.39]}}, "fermi_level_above_the_conduction_band_bottom_eV": {"300 K": [-0.19, -0.13, -0.07, 0.0], "600 K": [-0.42, -0.3, -0.18, -0.06], "900 K": [-0.66, -0.49, -0.31, -0.12]}, "conductivity_mass_in_electron_masses": {"300 K": [4.1, 4.1, 4.1, 4.3], "600 K": [4.5, 4.5, 4.5, 4.6], "900 K": [4.9, 4.9, 4.9, 4.9]}, "seebeck_mass_in_electron_masses": {"300 K": [12, 12, 12, 12], "600 K": [9.6, 9.6, 9.6, 9.3], "900 K": [7.4, 7.4, 7.3, 7.1]}, "highest_power_factor_over_relaxation_time_1e10_W_per_m_K2_s": {"300 K": 34, "600 K": 48, "900 K": 50}, "doping_at_that_power_factor_per_cm3": {"300 K": 1e+21, "600 K": 1e+21, "900 K": 1e+21}, "seebeck_coefficient_at_that_power_factor_microvolt_per_K": {"300 K": -227, "600 K": -280, "900 K": -296}, "gap_of_these_bands_eV": 2.71}, "structure": {"cell": {"a": 11.665, "b": 3.601, "c": 6.372, "beta": 107.87}, "sites": [["Al", "4i", 0.2053, 0, 0.3179], ["V", "4i", 0.1012, 0, 0.7386], ["O", "4i", 0.0515, 0, 0.3465], ["O", "4i", 0.1405, 0, 0.0088], ["O", "4i", 0.2616, 0, 0.6476], ["O", "4i", 0.3667, 0, 0.3027]], "relaxed_in": "r²SCAN", "starting_structure": "a calculated one from the Alexandria database"}, "ground_state": {"method": "r²SCAN", "program": "dft", "energy_above_hull_meV_per_atom": 11, "magnetic_order": "none"}, "notes_on_the_results": {"notes": ["The bands have a gap of 2.71 eV, against a gap of 2.72 eV without spin–orbit coupling.", "Within 0.3 eV of their bottom, the conduction bands have minima at a point near k = (1.01, 0.36, −0.1) (2 valleys), at the zone-boundary point k = (1, 0, 0) (one valley, 0.02 eV higher), at a point near k = (0.99, 0.4, −0.5) (2 valleys, 0.15 eV higher) and at the zone-boundary point k = (1, 0, −0.5) (one valley, 0.28 eV higher). Here k is in the reciprocal axes of the conventional cell. Valleys with a barrier of under 15 meV between them count as one.", "The values without an axis are for grains of all orientations side by side. In so low a symmetry the axes are the conductivity's principal ones, which are found anew at each doping and temperature. It can conduct under 5% as well along the second and along the third as it does at best, so the coefficient there is of little use.", "The highest power factor is sought among the dopings of 10¹⁷ to 10²¹ per cm³ that give the coefficient the carriers' own sign, and leave the Fermi level within 0.5 eV of the gap. At 300, 600 and 900 K it is still rising at one of those limits.", "The remaining notes are on the crystal's structure and ground state.", "The crystal lies 11 meV per atom above another structure of this formula, one from the Materials Project in space group P-1."]}, "run_times": {"this_property": ["r²SCAN+SOC single point with band energies, 2 runs (12 atoms, 80 k-points): 12 s (bands at 86 k-points) and 31 s (bands at 299 k-points) on 16 vCPUs (AMD EPYC).", "BoltzTraP2, band interpolation and Boltzmann transport (12 atoms, 13 bands, 349 irreducible k-points): 9 s on 4 vCPUs (AMD EPYC).", "BoltzTraP2, band interpolation and search for valleys (12 atoms, 13 bands, 349 irreducible k-points): 4 s on 4 vCPUs (AMD EPYC).", "Together these used 12 vCPU-minutes."]}}